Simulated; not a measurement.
{"formula": "Y2ScZn", "space_group": "P4mm", "property": "Bader charges", "method": {"name": "r²SCAN, with Bader's analysis of the density", "program": "our DFT code", "known_error": "In our tests on over 100 crystals, our DFT code's and VASP's mean charges of an element differed by 0.01 e in the median, and by about 0.3 e at most, in perchlorates, where our DFT code's match a calculation with all the electrons."}, "notes": ["Sites are numbered by element in the order of the structure's list, and are given only where an element's atoms differ by 0.05 e or more.", "A Bader charge is not an oxidation state: in a salt it's usually smaller, and in an alloy it also counts how the atoms share the space.", "Our own script averages the atoms' charges, and gives any maximum of the density on a bond between two like atoms of a non-metal or metalloid to those atoms.", "Electrons between the atoms, as in an electride, count as an atom's unless the density has a maximum there."], "caution": "The crystal's structure or ground state is in some doubt; see the notes after the results.", "values": {"mean_charges_e": {"Y": 0.57, "Sc": 0.7, "Zn": -1.73}, "charges_of_unlike_sites_e": {"Y1": 0.71, "Y2": 0.42}, "mean_basin_volumes_Å3": {"Y": 26.6, "Sc": 19.9, "Zn": 29.4}, "electrons_outside_the_atoms_per_formula_unit": null}, "structure": {"cell": {"a": 3.491, "c": 8.491}, "sites": [["Y", "1a", 0, 0, 0], ["Y", "1b", 0.5, 0.5, 0.3175], ["Sc", "1a", 0, 0, 0.6007], ["Zn", "1b", 0.5, 0.5, 0.7754]], "relaxed_in": "r²SCAN", "starting_structure": "a calculated one from the Alexandria database"}, "ground_state": {"method": "r²SCAN", "program": "our DFT code", "energy_above_hull_meV_per_atom": 58, "magnetic_order": "antiferromagnetic"}, "notes_on_the_results": {"notes": ["The density has maxima away from the nuclei, whose electrons belong to no atom.", "Some maxima of the density away from the nuclei are so faint that a small change of the density could remove them, so we give no value for the electrons outside the atoms. Summed over a formula unit's atoms, the charges equal the number of those electrons, so the mean charges share that doubt.", "The remaining notes are on the crystal's structure and ground state.", "DFT often gives a metal weak moments that the real one lacks, so this one's may not be real.", "In its magnetic order, a distortion strains the crystal by up to 0.3%, which is averaged out in the structure that is given."]}, "run_times": {"this_property": ["Our DFT code, r²SCAN single point with Bader charges (8 atoms, 980 k-points, spin-polarised): 2.7 min on 16 vCPUs (Intel Xeon)."]}}